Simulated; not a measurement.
{"formula": "Bi3MoO7", "space_group": "C2", "property": "electric field gradients and quadrupole couplings", "method": {"name": "r²SCAN+U (U = 2.7 eV on Mo)", "program": "dft", "known_error": "In our tests on 74 crystals, none a known magnet or with a U, 83 quadrupole couplings lay typically 10% from the measured ones, but small ones can be far off, and in four salts with nearly degenerate d orbitals Fe's Mössbauer splittings were mostly 1.6 to 3 times too large."}, "notes": ["The gradients are for atoms at rest. Vzz is the tensor's principal value of largest size. A coupling is the size of eQVzz/h, for the isotope's tabulated quadrupole moment Q (Stone, IAEA, INDC(NDS)-0833, 2021, and for Bi arXiv:2503.19488). A site's number counts its element's sites in the structure's order. The gradients are calculated with harder PAW data than usual, which can change the gradients at elements other than Bi by about a tenth.", "Spin–orbit coupling is left out, which can move the gradients at and beside Bi. In our tests it moved some heavy elements' by next to nothing, and Bi's in Bi₂Se₃ by over half.", "The gradients are those of the magnetic state, whose order, uneven filling of the orbitals or slight distortion can give a site a gradient or an asymmetry that the structure's symmetry forbids. Where it makes a site's atoms differ, the largest is given. An NQR line leaves out the hyperfine field of that order, which would split it.", "The remaining notes are on the crystal's structure and ground state.", "The gap in r²SCAN+U may be too narrow, but a U on Mo or W can also open a gap in a crystal that is really a metal.", "r²SCAN+U can choose the wrong magnetic order, or give one to a crystal that really has none.", "A U can give moments to a compound with one d electron that really has none, as it does the metal SrVO₃, and VO₂, whose ions really pair.", "With a U, an order of the d orbitals can distort a crystal far more than it really does."], "caution": "Some of these results are doubtful; see the notes after them.", "structure": {"cell": {"a": 7.772, "b": 11.032, "c": 7.622, "beta": 90.99}, "sites": [["Bi", "4c", 0.0493, 0, 0.2486], ["Bi", "4c", 0.2315, 0.2634, 0.0232], ["Bi", "4c", 0.2387, 0.7425, 0.4916], ["Mo", "4c", 0.0058, 0.492, 0.2511], ["O", "2a", 0, 0.1528, 0], ["O", "2a", 0, 0.4195, 0], ["O", "2a", 0, 0.8916, 0], ["O", "2b", 0, 0.1604, 0.5], ["O", "2b", 0, 0.5274, 0.5], ["O", "2b", 0, 0.8765, 0.5], ["O", "4c", 0.1532, 0.6078, 0.1944], ["O", "4c", 0.1654, 0.354, 0.2905], ["O", "4c", 0.2035, 0.6088, 0.7796], ["O", "4c", 0.2082, 0.377, 0.7212]], "relaxed_in": "r²SCAN+U (U = 2.7 eV on Mo)", "starting_structure": "a calculated one from the Alexandria database"}, "values": {"sites": {"Bi1": {"Vzz_1e21_V_per_m2": 9.47, "asymmetry": 0.68, "Vzz_axis": "at 82° to its shortest bond (to O)", "isotope": "209Bi", "quadrupole_coupling_size_MHz": 96.6, "highest_NQR_line_MHz": 15.5}, "Bi2": {"Vzz_1e21_V_per_m2": -34.9, "asymmetry": 0.22, "Vzz_axis": "at 13° to its shortest bond (to O)", "isotope": "209Bi", "quadrupole_coupling_size_MHz": 356, "highest_NQR_line_MHz": 59.2}, "Bi3": {"Vzz_1e21_V_per_m2": 23.5, "asymmetry": 0.66, "Vzz_axis": "at 52° to its shortest bond (to O)", "isotope": "209Bi", "quadrupole_coupling_size_MHz": 239, "highest_NQR_line_MHz": 38.4}, "Mo": {"Vzz_1e21_V_per_m2": 6.04, "asymmetry": 0.99, "isotope": "95Mo", "quadrupole_coupling_size_MHz": 3.21, "highest_NQR_line_MHz": 0.851}, "O1": {"Vzz_1e21_V_per_m2": 2.38, "asymmetry": 0.81, "isotope": "17O", "quadrupole_coupling_size_MHz": 1.48, "highest_NQR_line_MHz": 0.403}, "O2": {"Vzz_1e21_V_per_m2": 2.64, "asymmetry": 0.09, "isotope": "17O", "quadrupole_coupling_size_MHz": 1.63, "highest_NQR_line_MHz": 0.489}, "O3": {"Vzz_1e21_V_per_m2": 3.83, "asymmetry": 0.01, "isotope": "17O", "quadrupole_coupling_size_MHz": 2.37, "highest_NQR_line_MHz": 0.711}, "O4": {"Vzz_1e21_V_per_m2": 4.21, "asymmetry": 0.64, "isotope": "17O", "quadrupole_coupling_size_MHz": 2.61, "highest_NQR_line_MHz": 0.732}, "O5": {"Vzz_1e21_V_per_m2": 3.47, "asymmetry": 0.77, "isotope": "17O", "quadrupole_coupling_size_MHz": 2.15, "highest_NQR_line_MHz": 0.59}, "O6": {"Vzz_1e21_V_per_m2": -0.98, "asymmetry": 0.84, "isotope": "17O", "quadrupole_coupling_size_MHz": 0.609, "highest_NQR_line_MHz": 0.165}, "O7": {"Vzz_1e21_V_per_m2": 1.25, "asymmetry": 0.93, "isotope": "17O", "quadrupole_coupling_size_MHz": 0.776, "highest_NQR_line_MHz": 0.208}, "O8": {"Vzz_1e21_V_per_m2": -5.05, "asymmetry": 0.72, "isotope": "17O", "quadrupole_coupling_size_MHz": 3.12, "highest_NQR_line_MHz": 0.865}, "O9": {"Vzz_1e21_V_per_m2": -4.27, "asymmetry": 0.07, "isotope": "17O", "quadrupole_coupling_size_MHz": 2.65, "highest_NQR_line_MHz": 0.793}, "O10": {"Vzz_1e21_V_per_m2": -3.53, "asymmetry": 0.97, "isotope": "17O", "quadrupole_coupling_size_MHz": 2.18, "highest_NQR_line_MHz": 0.58}}}, "ground_state": {"method": "r²SCAN+U", "program": "dft", "energy_above_hull_meV_per_atom": 31, "magnetic_order": "antiferromagnetic"}, "notes_on_the_results": {"notes": ["By Löwdin's projections, Bi1's p orbital along the axis of Vzz holds 0.53 electrons, and the two across it 0.54 each on average; Bi2's p orbital along the axis of Vzz holds 0.58 electrons, and the two across it 0.51 each on average; Bi3's p orbital along the axis of Vzz holds 0.51 electrons, and the two across it 0.57 each on average. These counts move charge from anions to cations, so they compare only between sites with like neighbours, and to about 0.03 electron. In our tests an imbalance of under 0.2 electron followed the gradient poorly.", "Where the asymmetry is near 1, Vzz's sign and axis say little.", "The remaining notes are on the crystal's structure and ground state.", "The crystal's relaxation began in space group C222_1 with 22 atoms in the primitive cell, and didn't keep that symmetry.", "Started from a learned potential's guess instead, DFT relaxes the crystal into another form, with space group P1 and 14.87 Å³ per atom, which is 3 meV per atom lower.", "The electrons with a U may settle in several states, and this is the lowest that a search found in this cell."]}, "run_times": {"this_property": ["r²SCAN+U single point with electric field gradients (44 atoms, 64 k-points, spin-polarised, 800 eV cutoff): 13 min on 16 vCPUs (AMD EPYC).", "r²SCAN+U single point (44 atoms, 64 k-points, spin-polarised): 2.6 min on 16 vCPUs (AMD EPYC).", "Together these used 4.1 vCPU-hours."]}}